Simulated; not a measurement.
{"formula": "Zr3Mn", "space_group": "Cmcm", "property": "Bader charges", "method": {"name": "r²SCAN, with Bader's analysis of the density", "program": "our DFT code", "known_error": "In our tests on over 100 crystals, our DFT code's and VASP's mean charges of an element differed by 0.01 e in the median, and by about 0.3 e at most, in perchlorates, where our DFT code's match a calculation with all the electrons."}, "notes": ["Sites are numbered by element in the order of the structure's list, and are given only where an element's atoms differ by 0.05 e or more.", "A Bader charge is not an oxidation state: in a salt it's usually smaller, and in an alloy it also counts how the atoms share the space.", "Our own script averages the atoms' charges, and gives any maximum of the density on a bond between two like atoms of a non-metal or metalloid to those atoms.", "Electrons between the atoms, as in an electride, count as an atom's unless the density has a maximum there.", "The remaining notes are on the crystal's structure and ground state.", "r²SCAN can give a metal moments that are too large, or that the real one lacks, and can choose the wrong order."], "caution": "The crystal's structure or ground state is in some doubt; see the notes after the results.", "values": {"mean_charges_e": {"Zr": 0.47, "Mn": -1.4}, "charges_of_unlike_sites_e": {"Zr1": 0.58, "Zr2": 0.41}, "mean_basin_volumes_Å3": {"Zr": 20.8, "Mn": 22.9}}, "structure": {"cell": {"a": 3.206, "b": 11.287, "c": 9.419}, "sites": [["Zr", "4c", 0, 0.0518, 0.25], ["Zr", "8f", 0, 0.369, 0.0402], ["Mn", "4c", 0, 0.7627, 0.25]], "relaxed_in": "r²SCAN", "starting_structure": "a calculated one from the Alexandria database"}, "ground_state": {"method": "r²SCAN", "program": "our DFT code", "energy_above_hull_meV_per_atom": 78, "magnetic_order": "antiferromagnetic"}, "notes_on_the_results": {"notes": ["The remaining notes are on the crystal's structure and ground state.", "Learned potentials relaxed some other structures of this formula and put them higher, and DFT didn't calculate them, so one may still be lower.", "Against the structure on which the magnetic orders were first compared, the lowest one's relaxation strains the crystal by up to 1.1% and shifts atoms by up to 0.04 Å."]}, "run_times": {"this_property": ["Our DFT code, r²SCAN single point with Bader charges (16 atoms, 320 k-points, spin-polarised): 50 s on 16 vCPUs (AMD EPYC)."]}}